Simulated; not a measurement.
{"formula": "ScMo3Fe8", "space_group": "P3m1", "property": "magnetic ground state among collinear orders", "method": {"name": "r²SCAN", "program": "dft", "known_error": "On metals of V to Ni other than oxides and halides in our tests, it told rightly whether a magnet has a net moment or is an antiferromagnet in 82 of 96, made strong magnets' net moments 14% too large on average, and gave moments to 13 of 22 that have no magnetic order. Its competing phases and elements may have used any of our builds. Put on one zero, their energies agreed within 0.13 meV per atom in nine of ten, but about one magnetic run in fifty ended in another state."}, "notes": ["The moments are spins alone, and a site's is that within a sphere whose radius is about 0.4 of its atom's shortest bond.", "A label such as Mo1 counts that element's sites, in the structure's order.", "The polarisation is averaged over about 0.1 eV.", "Moments that are too large can reverse the polarisation's sign, as they do in iron.", "r²SCAN puts the magnetic metals Cr, Fe and Co too low in energy beside many of their compounds, so one that has been made can seem unstable, most of all where that element is among its competing phases.", "In our tests r²SCAN made most magnetic metals' net moments too large, a few by over half. A weak moment can be several times too large, and even a large one may not be real."], "caution": "Some of these results are doubtful; see the notes after them.", "structure": {"cell": {"a": 4.843, "c": 7.887}, "sites": [["Sc", "1a", 0, 0, 0], ["Mo", "1a", 0, 0, 0.3899], ["Mo", "1b", "1/3", "2/3", 0.4971], ["Mo", "1b", "1/3", "2/3", 0.8647], ["Fe", "1c", "2/3", "1/3", 0.4357], ["Fe", "1c", "2/3", "1/3", 0.9355], ["Fe", "3d", 0.4977, 0.5023, 0.1883], ["Fe", "3d", 0.8358, 0.1642, 0.685]], "relaxed_in": "r²SCAN", "starting_structure": "a calculated one from the Alexandria database"}, "values": {"magnetic_order": "ferromagnetic", "kind_of_order_is_decided_in_this_method": true, "net_moment_μB_per_formula_unit": 18.88, "magnetisation_T": 1.37, "site_moments_μB": {"Sc": -0.39, "Mo1": -0.08, "Mo2": 0.25, "Mo3": -0.46, "Fe1": 2.74, "Fe2": 2.53, "Fe3": 2.59, "Fe4": 2.62}, "spin_polarisation_at_fermi_level_percent": 24, "list_of_orders": [{"order": "parallel spins", "energy_meV_per_magnetic_atom": 0}, {"order": "spins opposed in none of the Fe1–Fe3 pairs at 2.41 Å, all of the Fe1–Fe4 pairs at 2.42 Å, none of the Fe2–Fe4 pairs at 2.43 Å and none of the Fe2–Fe3 pairs at 2.45 Å", "energy_meV_per_magnetic_atom": 14.3}, {"order": "spins opposed in all of the Fe1–Fe3 pairs at 2.41 Å, none of the Fe1–Fe4 pairs at 2.42 Å, none of the Fe2–Fe4 pairs at 2.43 Å and none of the Fe2–Fe3 pairs at 2.45 Å", "energy_meV_per_magnetic_atom": 23}]}, "ground_state": {"method": "r²SCAN", "program": "dft", "energy_above_hull_meV_per_atom": 138}, "notes_on_the_results": {"notes": ["By their coarse meshes of k-points, the list's energies can be several meV off.", "The opposed moments on Sc and Mo are too small to count in the order's name, and over 0.5 μB they would make it ferrimagnetic.", "This is the lowest state found from 20 collinear starts. The list's distances and energies, per Fe, are from rougher runs with fewer k-points, on the structure relaxed from parallel spins. With the two compared states relaxed and with the full k-points, the best other state lies 10.9 meV per Fe higher. The list leaves out further states, from +27 up."]}}